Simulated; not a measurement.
{"material": "amorphous Hf₀.₈La₀.₂O₁.₉ on GaN", "family": "amorphous insulators on GaN and silicon carbide", "design": {"channel": "GaN", "host": "Hf", "guest": "La", "share": 0.2, "nitrogen": 0}, "what": "one periodic stack of amorphous Hf₀.₈La₀.₂O₁.₉ and GaN(0001), with two interfaces", "formula": "Ga120Hf32La8H18N120O85", "method": "Quenched from the melt with the learned potential PET-MAD, and partly relaxed in r²SCAN with the channel's inner planes held. The barriers use this stack's line-up, HSE06 edges for the channel, and dielectric-dependent PBE0 edges for the vibrating glass. The channel is two mirrored halves, whose backs are capped with hydrogen and face each other across a gap.", "check_against_measurements": {"summary": "Barriers for holes were compared with 18 photoemission values from three groups, mostly of simple oxides on GaN. A change of insulator within one group's values was 0.63 eV off, against 1.03 eV for predicting no change, but among the metal oxides alone it was hardly better than predicting no change. Barriers for electrons failed the same check (1.6 eV off, no better than no change), and oxynitrides, the interface's own dipole and the other properties are unchecked.", "properties": {"barrier for holes": {"bar": "missed, with an error in a change of 0.63 eV, where 0.5 was allowed and predicting no change gives 1.03", "least_change_taken_as_resolved": "0.65 eV"}}, "failed": {"barrier for electrons": "an error in a change of 1.63 eV, against a bar of 0.50 and 1.60 for predicting no change"}}, "known_limit": "Against 12 measured cases on GaN and SiC, ten of this method's conduction edges were within about 0.8 eV, as often high as low. MgO's was about 3 eV too low, and that of an oxide of Al and Ti 1.5 eV too high. So a change in the barrier for electrons between insulators was no better than predicting none.", "caveats": ["By our own rule, a cell is partly crystallised if its cations' strongest Bragg peak is over half a perfect crystal's. Glassy ones have 0.15 to 0.4 of it, and some lie between.", "The hybrid's gaps of these glasses can miss those of real films by about 2 eV either way. Silica's is 9.9 eV against a measured 8.9 (Afanas'ev and Stesmans, 2000), and MgO's barriers on GaN are 2.3 eV for holes and 0.1 for electrons, against a measured 1.2 and 2.8 (Supardan and colleagues, 2019)."], "against_photoemission": "This very pair wasn't compared. In the check's HfO₂ on GaN, the barrier for holes is 0.31 eV above the median of 2 series of measurements (whose values span 1.3 eV). This design may miss by another amount.", "quench_ps": 13.8, "partly_crystallised": false, "strongest_bragg_peak_of_the_cations": 0.221, "barriers_ev": {"electrons": 1.729, "holes": 1.333}, "r2scan_gap_at_one_k_point_ev": 2.431, "largest_force_left_ev_angstrom": 0.214, "structure_from_learned_potential": {"lattice_angstrom": [[9.567, 5.524, 0.0], [-9.567, 5.524, 0.0], [0.0, 0.0, 46.588]], "sites_fractional": [["Ga", 0.0074, 0.5035, 0.6029], ["Ga", 0.167, 0.8341, 0.6012], ["Ga", 0.0067, 0.0033, 0.6013], ["Ga", 0.1722, 0.338, 0.5992], ["Ga", 0.3437, 0.6739, 0.6023], ["Ga", 0.3394, 0.1658, 0.6014], ["Ga", 0.5043, 0.502, 0.6015], ["Ga", 0.673, 0.8366, 0.6019], ["Ga", 0.5067, 0.0029, 0.602], ["Ga", 0.6733, 0.336, 0.6046], ["Ga", 0.841, 0.6741, 0.6032], ["Ga", 0.8398, 0.1703, 0.6029], ["N", 0.1727, 0.6694, 0.5892], ["N", 0.3374, 0.9977, 0.588], ["N", 0.1742, 0.1694, 0.5879], ["N", 0.3403, 0.5058, 0.5879], ["N", 0.5086, 0.8387, 0.5879], ["N", 0.5068, 0.335, 0.5891], ["N", 0.6724, 0.6697, 0.5886], ["N", 0.8387, 0.0037, 0.5889], ["N", 0.6725, 0.1701, 0.5894], ["N", 0.8389, 0.505, 0.5901], ["N", 0.0039, 0.8365, 0.5877], ["N", 0.0024, 0.3363, 0.5876], ["Ga", 0.1673, 0.6667, 0.5468], ["Ga", 0.3339, 0.9994, 0.5463], ["Ga", 0.1677, 0.1666, 0.5461], ["Ga", 0.3347, 0.5013, 0.5461], ["Ga", 0.5011, 0.8341, 0.5463], ["Ga", 0.5014, 0.3336, 0.5468], ["Ga", 0.6677, 0.6673, 0.5466], ["Ga", 0.8337, 0.0007, 0.5466], ["Ga", 0.6676, 0.1674, 0.547], ["Ga", 0.8338, 0.5006, 0.5474], ["Ga", 0.0, 0.8333, 0.5461], ["Ga", 0.9995, 0.3336, 0.5461], ["N", 0.0, 0.5, 0.5328], ["N", 0.1667, 0.8333, 0.5328], ["N", 0.0, 0.0, 0.5328], ["N", 0.1667, 0.3333, 0.5328], ["N", 0.3333, 0.6667, 0.5328], ["N", 0.3333, 0.1667, 0.5328], ["N", 0.5, 0.5, 0.5328], ["N", 0.6667, 0.8333, 0.5328], ["N", 0.5, 0.0, 0.5328], ["N", 0.6667, 0.3333, 0.5328], ["N", 0.8333, 0.6667, 0.5328], ["N", 0.8333, 0.1667, 0.5328], ["Ga", 0.0, 0.5, 0.4908], ["Ga", 0.1667, 0.8333, 0.4908], ["Ga", 0.0, 0.0, 0.4908], ["Ga", 0.1667, 0.3333, 0.4908], ["Ga", 0.3333, 0.6667, 0.4908], ["Ga", 0.3333, 0.1667, 0.4908], ["Ga", 0.5, 0.5, 0.4908], ["Ga", 0.6667, 0.8333, 0.4908], ["Ga", 0.5, 0.0, 0.4908], ["Ga", 0.6667, 0.3333, 0.4908], ["Ga", 0.8333, 0.6667, 0.4908], ["Ga", 0.8333, 0.1667, 0.4908], ["N", 0.1667, 0.6667, 0.477], ["N", 0.3333, 1.0, 0.477], ["N", 0.1667, 0.1667, 0.477], ["N", 0.3333, 0.5, 0.477], ["N", 0.5, 0.8333, 0.477], ["N", 0.5, 0.3333, 0.477], ["N", 0.6667, 0.6667, 0.477], ["N", 0.8333, 1.0, 0.477], ["N", 0.6667, 0.1667, 0.477], ["N", 0.8333, 0.5, 0.477], ["N", 0.0, 0.8333, 0.477], ["N", 1.0, 0.3333, 0.477], ["Ga", 0.1667, 0.6667, 0.435], ["Ga", 0.3333, 1.0, 0.435], ["Ga", 0.1667, 0.1667, 0.435], ["Ga", 0.3333, 0.5, 0.435], ["Ga", 0.5, 0.8333, 0.435], ["Ga", 0.5, 0.3333, 0.435], ["Ga", 0.6667, 0.6667, 0.435], ["Ga", 0.8333, 1.0, 0.435], ["Ga", 0.6667, 0.1667, 0.435], ["Ga", 0.8333, 0.5, 0.435], ["Ga", 0.0, 0.8333, 0.435], ["Ga", 1.0, 0.3333, 0.435], ["N", 0.0, 0.5, 0.4213], ["N", 0.1667, 0.8333, 0.4213], ["N", 0.0, 0.0, 0.4213], ["N", 0.1667, 0.3333, 0.4213], ["N", 0.3333, 0.6667, 0.4213], ["N", 0.3333, 0.1667, 0.4213], ["N", 0.5, 0.5, 0.4213], ["N", 0.6667, 0.8333, 0.4213], ["N", 0.5, 0.0, 0.4213], ["N", 0.6667, 0.3333, 0.4213], ["N", 0.8333, 0.6667, 0.4213], ["N", 0.8333, 0.1667, 0.4213], ["Ga", 0.0, 0.5, 0.3793], ["Ga", 0.1667, 0.8333, 0.3793], ["Ga", 0.0, 0.0, 0.3793], ["Ga", 0.1667, 0.3333, 0.3793], ["Ga", 0.3333, 0.6667, 0.3793], ["Ga", 0.3333, 0.1667, 0.3793], ["Ga", 0.5, 0.5, 0.3793], ["Ga", 0.6667, 0.8333, 0.3793], ["Ga", 0.5, 0.0, 0.3793], ["Ga", 0.6667, 0.3333, 0.3793], ["Ga", 0.8333, 0.6667, 0.3793], ["Ga", 0.8333, 0.1667, 0.3793], ["N", 0.1667, 0.6667, 0.3655], ["N", 0.3333, 1.0, 0.3655], ["N", 0.1667, 0.1667, 0.3655], ["N", 0.3333, 0.5, 0.3655], ["N", 0.5, 0.8333, 0.3655], ["N", 0.5, 0.3333, 0.3655], ["N", 0.6667, 0.6667, 0.3655], ["N", 0.8333, 1.0, 0.3655], ["N", 0.6667, 0.1667, 0.3655], ["N", 0.8333, 0.5, 0.3655], ["N", 0.0, 0.8333, 0.3655], ["N", 1.0, 0.3333, 0.3655], ["H", 0.3333, 1.0, 0.3436], ["H", 0.1667, 0.1667, 0.3436], ["H", 0.3333, 0.5, 0.3436], ["H", 0.5, 0.8333, 0.3436], ["H", 0.6667, 0.6667, 0.3436], ["H", 0.6667, 0.1667, 0.3436], ["H", 0.8333, 0.5, 0.3436], ["H", 0.0, 0.8333, 0.3436], ["H", 1.0, 0.3333, 0.3436], ["Ga", 0.0019, 0.5039, 0.9997], ["Ga", 0.1653, 0.8312, 0.0011], ["Ga", 0.9992, 0.9949, 0.001], ["Ga", 0.1588, 0.3266, 0.9986], ["Ga", 0.3336, 0.6652, 0.9985], ["Ga", 0.3332, 0.1686, 0.0022], ["Ga", 0.5002, 0.499, 0.9977], ["Ga", 0.6677, 0.834, 0.9988], ["Ga", 0.4957, 0.9964, 0.002], ["Ga", 0.6645, 0.331, 0.0011], ["Ga", 0.8316, 0.6654, 0.0006], ["Ga", 0.8283, 0.1633, 0.0017], ["N", 0.1691, 0.6653, 0.0138], ["N", 0.3313, 0.0002, 0.0146], ["N", 0.1619, 0.1646, 0.0142], ["N", 0.3291, 0.4935, 0.0115], ["N", 0.5005, 0.831, 0.0137], ["N", 0.5002, 0.336, 0.0142], ["N", 0.6644, 0.6666, 0.0133], ["N", 0.8332, 0.9984, 0.0134], ["N", 0.6626, 0.164, 0.0146], ["N", 0.834, 0.4995, 0.0137], ["N", 0.9981, 0.8293, 0.0145], ["N", 0.9968, 0.3328, 0.0132], ["Ga", 0.1674, 0.6662, 0.0556], ["Ga", 0.333, 1.0, 0.0562], ["Ga", 0.1658, 0.1668, 0.0559], ["Ga", 0.333, 0.4989, 0.0545], ["Ga", 0.5002, 0.8324, 0.0556], ["Ga", 0.5004, 0.3347, 0.0558], ["Ga", 0.666, 0.6666, 0.0553], ["Ga", 0.833, 0.9991, 0.0557], ["Ga", 0.6661, 0.1666, 0.0563], ["Ga", 0.834, 0.5003, 0.0557], ["Ga", 0.9998, 0.8326, 0.0561], ["Ga", 0.0003, 0.3338, 0.0554], ["N", 0.0, 0.5, 0.0695], ["N", 0.1667, 0.8333, 0.0695], ["N", 0.0, 0.0, 0.0695], ["N", 0.1667, 0.3333, 0.0695], ["N", 0.3333, 0.6667, 0.0695], ["N", 0.3333, 0.1667, 0.0695], ["N", 0.5, 0.5, 0.0695], ["N", 0.6667, 0.8333, 0.0695], ["N", 0.5, 0.0, 0.0695], ["N", 0.6667, 0.3333, 0.0695], ["N", 0.8333, 0.6667, 0.0695], ["N", 0.8333, 0.1667, 0.0695], ["Ga", 0.0, 0.5, 0.1115], ["Ga", 0.1667, 0.8333, 0.1115], ["Ga", 0.0, 0.0, 0.1115], ["Ga", 0.1667, 0.3333, 0.1115], ["Ga", 0.3333, 0.6667, 0.1115], ["Ga", 0.3333, 0.1667, 0.1115], ["Ga", 0.5, 0.5, 0.1115], ["Ga", 0.6667, 0.8333, 0.1115], ["Ga", 0.5, 0.0, 0.1115], ["Ga", 0.6667, 0.3333, 0.1115], ["Ga", 0.8333, 0.6667, 0.1115], ["Ga", 0.8333, 0.1667, 0.1115], ["N", 0.1667, 0.6667, 0.1252], ["N", 0.3333, 1.0, 0.1252], ["N", 0.1667, 0.1667, 0.1252], ["N", 0.3333, 0.5, 0.1252], ["N", 0.5, 0.8333, 0.1252], ["N", 0.5, 0.3333, 0.1252], ["N", 0.6667, 0.6667, 0.1252], ["N", 0.8333, 1.0, 0.1252], ["N", 0.6667, 0.1667, 0.1252], ["N", 0.8333, 0.5, 0.1252], ["N", 0.0, 0.8333, 0.1252], ["N", 1.0, 0.3333, 0.1252], ["Ga", 0.1667, 0.6667, 0.1672], ["Ga", 0.3333, 1.0, 0.1672], ["Ga", 0.1667, 0.1667, 0.1672], ["Ga", 0.3333, 0.5, 0.1672], ["Ga", 0.5, 0.8333, 0.1672], ["Ga", 0.5, 0.3333, 0.1672], ["Ga", 0.6667, 0.6667, 0.1672], ["Ga", 0.8333, 1.0, 0.1672], ["Ga", 0.6667, 0.1667, 0.1672], ["Ga", 0.8333, 0.5, 0.1672], ["Ga", 0.0, 0.8333, 0.1672], ["Ga", 1.0, 0.3333, 0.1672], ["N", 0.0, 0.5, 0.181], ["N", 0.1667, 0.8333, 0.181], ["N", 0.0, 0.0, 0.181], ["N", 0.1667, 0.3333, 0.181], ["N", 0.3333, 0.6667, 0.181], ["N", 0.3333, 0.1667, 0.181], ["N", 0.5, 0.5, 0.181], ["N", 0.6667, 0.8333, 0.181], ["N", 0.5, 0.0, 0.181], ["N", 0.6667, 0.3333, 0.181], ["N", 0.8333, 0.6667, 0.181], ["N", 0.8333, 0.1667, 0.181], ["Ga", 0.0, 0.5, 0.223], ["Ga", 0.1667, 0.8333, 0.223], ["Ga", 0.0, 0.0, 0.223], ["Ga", 0.1667, 0.3333, 0.223], ["Ga", 0.3333, 0.6667, 0.223], ["Ga", 0.3333, 0.1667, 0.223], ["Ga", 0.5, 0.5, 0.223], ["Ga", 0.6667, 0.8333, 0.223], ["Ga", 0.5, 0.0, 0.223], ["Ga", 0.6667, 0.3333, 0.223], ["Ga", 0.8333, 0.6667, 0.223], ["Ga", 0.8333, 0.1667, 0.223], ["N", 0.1667, 0.6667, 0.2367], ["N", 0.3333, 1.0, 0.2367], ["N", 0.1667, 0.1667, 0.2367], ["N", 0.3333, 0.5, 0.2367], ["N", 0.5, 0.8333, 0.2367], ["N", 0.5, 0.3333, 0.2367], ["N", 0.6667, 0.6667, 0.2367], ["N", 0.8333, 1.0, 0.2367], ["N", 0.6667, 0.1667, 0.2367], ["N", 0.8333, 0.5, 0.2367], ["N", 0.0, 0.8333, 0.2367], ["N", 1.0, 0.3333, 0.2367], ["H", 0.3333, 1.0, 0.2586], ["H", 0.1667, 0.1667, 0.2586], ["H", 0.3333, 0.5, 0.2586], ["H", 0.5, 0.8333, 0.2586], ["H", 0.6667, 0.6667, 0.2586], ["H", 0.6667, 0.1667, 0.2586], ["H", 0.8333, 0.5, 0.2586], ["H", 0.0, 0.8333, 0.2586], ["H", 1.0, 0.3333, 0.2586], ["O", 0.686, 0.6796, 0.9126], ["O", 0.6445, 0.9618, 0.7034], ["O", 0.1822, 0.4463, 0.8442], ["O", 0.3012, 0.1064, 0.8569], ["O", 0.0169, 0.4997, 0.6429], ["Hf", 0.1089, 0.0563, 0.8422], ["O", 0.7139, 0.4358, 0.7442], ["O", 0.2569, 0.7645, 0.9048], ["O", 0.2625, 0.2556, 0.8085], ["La", 0.7622, 0.0981, 0.8102], ["Hf", 0.6448, 0.039, 0.9336], ["Hf", 0.3222, 0.968, 0.6626], ["O", 0.2487, 0.7113, 0.8344], ["O", 0.5819, 0.2324, 0.8611], ["Hf", 0.8676, 0.6746, 0.8394], ["O", 0.7202, 0.9851, 0.8544], ["La", 0.438, 0.1416, 0.8141], ["Hf", 0.1989, 0.1626, 0.7177], ["Hf", 0.5167, 0.2777, 0.7479], ["O", 0.0266, 0.7334, 0.6966], ["O", 0.4664, 0.7528, 0.7604], ["La", 0.4528, 0.8236, 0.8639], ["O", 0.0134, 0.5017, 0.9595], ["O", 0.3205, 0.1852, 0.9636], ["O", 0.6705, 0.6916, 0.7467], ["O", 0.0817, 0.2131, 0.7465], ["O", 0.6778, 0.5162, 0.6888], ["Hf", 0.9627, 0.3307, 0.939], ["O", 0.6816, 0.6813, 0.8402], ["La", 0.8062, 0.9249, 0.7318], ["O", 0.0081, 0.5743, 0.8668], ["O", 0.0201, 0.6719, 0.8096], ["O", 0.2834, 0.2779, 0.9063], ["O", 0.2607, 0.5341, 0.7243], ["O", 0.5642, 0.8654, 0.911], ["Hf", 0.6705, 0.6636, 0.6646], ["O", 0.9162, 0.0126, 0.9106], ["O", 0.0091, 0.9774, 0.9611], ["O", 0.8021, 0.6685, 0.7958], ["O", 0.7339, 0.9128, 0.7833], ["O", 0.1523, 0.8464, 0.6416], ["O", 0.6935, 0.3321, 0.6444], ["Hf", 0.689, 0.4877, 0.9372], ["O", 0.4979, 0.1729, 0.7105], ["La", 0.4568, 0.9505, 0.7338], ["Hf", 0.5126, 0.6832, 0.9354], ["Hf", 0.7987, 0.4803, 0.7849], ["O", 0.3708, 0.6955, 0.6413], ["O", 0.8519, 0.7157, 0.6426], ["O", 0.821, 0.7806, 0.6959], ["O", 0.8847, 0.2787, 0.8516], ["O", 0.9814, 0.7564, 0.9127], ["Hf", 0.0568, 0.5164, 0.8265], ["O", 0.5207, 0.5065, 0.6411], ["O", 0.8202, 0.4577, 0.8294], ["O", 0.5401, 0.1216, 0.7673], ["La", 0.2404, 0.5258, 0.6732], ["Hf", 0.4579, 0.5786, 0.7362], ["O", 0.7597, 0.5484, 0.8724], ["O", 0.5899, 0.3512, 0.7922], ["O", 0.3611, 0.8428, 0.6885], ["O", 0.4588, 0.5178, 0.7789], ["Hf", 0.3546, 0.7573, 0.7965], ["O", 0.4701, 0.6831, 0.8194], ["O", 0.3632, 0.1438, 0.64], ["O", 0.9835, 0.0909, 0.8121], ["Hf", 0.3292, 0.4604, 0.8141], ["La", 0.4824, 0.3187, 0.6739], ["Hf", 0.3151, 0.9164, 0.9335], ["Hf", 0.8777, 0.1144, 0.8779], ["O", 0.5545, 0.3923, 0.9036], ["O", 0.8227, 0.6647, 0.9607], ["O", 0.5314, 0.5252, 0.9576], ["O", 0.49, 0.9474, 0.8175], ["O", 0.168, 0.343, 0.6382], ["O", 0.5112, 0.669, 0.691], ["O", 0.2606, 0.8333, 0.7689], ["Hf", 0.1698, 0.1456, 0.9387], ["O", 0.6587, 0.3383, 0.9621], ["O", 0.7993, 0.1936, 0.9069], ["O", 0.6698, 0.8314, 0.6426], ["O", 0.845, 0.4467, 0.9145], ["O", 0.1755, 0.8261, 0.9624], ["O", 0.0822, 0.1913, 0.8678], ["Hf", 0.6385, 0.7097, 0.7922], ["O", 0.0046, 0.0437, 0.697], ["O", 0.1073, 0.2833, 0.9578], ["O", 0.9793, 0.8677, 0.8541], ["O", 0.0962, 0.4279, 0.9059], ["Hf", 0.4197, 0.1901, 0.8918], ["O", 0.5037, 0.9907, 0.6426], ["Hf", 0.5847, 0.5619, 0.8751], ["O", 0.9174, 0.3817, 0.7875], ["Hf", 0.2368, 0.4006, 0.8824], ["O", 0.2056, 0.5338, 0.7922], ["O", 0.2367, 0.2861, 0.6847], ["O", 0.8883, 0.4513, 0.7032], ["Hf", 0.8728, 0.8329, 0.9315], ["O", 0.3649, 0.6709, 0.9597], ["O", 0.4247, 0.3812, 0.7254], ["Hf", 0.8467, 0.6, 0.7155], ["Hf", 0.0469, 0.6241, 0.9076], ["O", 0.4883, 0.9861, 0.9619], ["O", 0.9618, 0.624, 0.7537], ["O", 0.4206, 0.5906, 0.8949], ["Hf", 0.0357, 0.1849, 0.6634], ["O", 0.6823, 0.848, 0.958], ["O", 0.0033, 0.3128, 0.69], ["O", 0.015, 0.9328, 0.7558], ["O", 0.8082, 0.1628, 0.9617], ["Hf", 0.0738, 0.8066, 0.7762], ["Hf", 0.0062, 0.8688, 0.6729], ["Hf", 0.7817, 0.3699, 0.8707], ["O", 0.8637, 0.1853, 0.6432], ["Hf", 0.8655, 0.3559, 0.6654], ["O", 0.1604, 0.9803, 0.805], ["Hf", 0.5345, 0.856, 0.6688], ["Hf", 0.1182, 0.1181, 0.7801], ["O", 0.5008, 0.0762, 0.9109], ["La", 0.0406, 0.423, 0.7416], ["O", 0.218, 0.0165, 0.6916], ["O", 0.408, 0.4287, 0.8531], ["O", 0.2447, 0.0331, 0.9153], ["O", 0.0162, 0.0156, 0.6409], ["O", 0.2947, 0.1488, 0.7554]]}, "structure_after_r2scan": {"lattice_angstrom": [[9.567, 5.524, 0.0], [-9.567, 5.524, 0.0], [0.0, 0.0, 46.588]], "sites_fractional": [["Ga", 0.0045, 0.5017, 0.6028], ["Ga", 0.166, 0.8336, 0.602], ["Ga", 0.0045, 0.0015, 0.6014], ["Ga", 0.1695, 0.3365, 0.5995], ["Ga", 0.3411, 0.6717, 0.6021], ["Ga", 0.337, 0.164, 0.6016], ["Ga", 0.5023, 0.5006, 0.6011], ["Ga", 0.6705, 0.8353, 0.6021], ["Ga", 0.5038, 0.0012, 0.6025], ["Ga", 0.6704, 0.3343, 0.6043], ["Ga", 0.8383, 0.6726, 0.603], ["Ga", 0.8372, 0.1685, 0.6026], ["N", 0.1704, 0.6685, 0.5893], ["N", 0.3356, 0.9966, 0.5881], ["N", 0.1721, 0.1681, 0.5881], ["N", 0.3378, 0.5038, 0.5878], ["N", 0.5063, 0.8375, 0.5881], ["N", 0.5042, 0.3332, 0.5889], ["N", 0.6704, 0.669, 0.5884], ["N", 0.8367, 0.0019, 0.5888], ["N", 0.6698, 0.168, 0.5893], ["N", 0.8366, 0.5037, 0.59], ["N", 0.0027, 0.8352, 0.5879], ["N", 0.0002, 0.335, 0.5875], ["Ga", 0.167, 0.6668, 0.547], ["Ga", 0.3337, 0.9992, 0.5465], ["Ga", 0.1676, 0.1666, 0.5463], ["Ga", 0.3343, 0.501, 0.5462], ["Ga", 0.501, 0.8342, 0.5465], ["Ga", 0.501, 0.3332, 0.5469], ["Ga", 0.6676, 0.6673, 0.5466], ["Ga", 0.8335, 0.0004, 0.5467], ["Ga", 0.667, 0.167, 0.5471], ["Ga", 0.8335, 0.5005, 0.5474], ["Ga", 0.0001, 0.8333, 0.5463], ["Ga", 0.9993, 0.3336, 0.5462], ["N", 0.0, 0.5, 0.5328], ["N", 0.1667, 0.8333, 0.5328], ["N", 0.0, 0.0, 0.5328], ["N", 0.1667, 0.3333, 0.5328], ["N", 0.3333, 0.6667, 0.5328], ["N", 0.3333, 0.1667, 0.5328], ["N", 0.5, 0.5, 0.5328], ["N", 0.6667, 0.8333, 0.5328], ["N", 0.5, 0.0, 0.5328], ["N", 0.6667, 0.3333, 0.5328], ["N", 0.8333, 0.6667, 0.5328], ["N", 0.8333, 0.1667, 0.5328], ["Ga", 0.0, 0.5, 0.4908], ["Ga", 0.1667, 0.8333, 0.4908], ["Ga", 0.0, 0.0, 0.4908], ["Ga", 0.1667, 0.3333, 0.4908], ["Ga", 0.3333, 0.6667, 0.4908], ["Ga", 0.3333, 0.1667, 0.4908], ["Ga", 0.5, 0.5, 0.4908], ["Ga", 0.6667, 0.8333, 0.4908], ["Ga", 0.5, 0.0, 0.4908], ["Ga", 0.6667, 0.3333, 0.4908], ["Ga", 0.8333, 0.6667, 0.4908], ["Ga", 0.8333, 0.1667, 0.4908], ["N", 0.1667, 0.6667, 0.477], ["N", 0.3333, 1.0, 0.477], ["N", 0.1667, 0.1667, 0.477], ["N", 0.3333, 0.5, 0.477], ["N", 0.5, 0.8333, 0.477], ["N", 0.5, 0.3333, 0.477], ["N", 0.6667, 0.6667, 0.477], ["N", 0.8333, 1.0, 0.477], ["N", 0.6667, 0.1667, 0.477], ["N", 0.8333, 0.5, 0.477], ["N", 0.0, 0.8333, 0.477], ["N", 1.0, 0.3333, 0.477], ["Ga", 0.1667, 0.6667, 0.435], ["Ga", 0.3333, 1.0, 0.435], ["Ga", 0.1667, 0.1667, 0.435], ["Ga", 0.3333, 0.5, 0.435], ["Ga", 0.5, 0.8333, 0.435], ["Ga", 0.5, 0.3333, 0.435], ["Ga", 0.6667, 0.6667, 0.435], ["Ga", 0.8333, 1.0, 0.435], ["Ga", 0.6667, 0.1667, 0.435], ["Ga", 0.8333, 0.5, 0.435], ["Ga", 0.0, 0.8333, 0.435], ["Ga", 1.0, 0.3333, 0.435], ["N", 0.0, 0.5, 0.4213], ["N", 0.1667, 0.8333, 0.4213], ["N", 0.0, 0.0, 0.4213], ["N", 0.1667, 0.3333, 0.4213], ["N", 0.3333, 0.6667, 0.4213], ["N", 0.3333, 0.1667, 0.4213], ["N", 0.5, 0.5, 0.4213], ["N", 0.6667, 0.8333, 0.4213], ["N", 0.5, 0.0, 0.4213], ["N", 0.6667, 0.3333, 0.4213], ["N", 0.8333, 0.6667, 0.4213], ["N", 0.8333, 0.1667, 0.4213], ["Ga", 0.0, 0.5, 0.3793], ["Ga", 0.1667, 0.8333, 0.3793], ["Ga", 0.0, 0.0, 0.3793], ["Ga", 0.1667, 0.3333, 0.3793], ["Ga", 0.3333, 0.6667, 0.3793], ["Ga", 0.3333, 0.1667, 0.3793], ["Ga", 0.5, 0.5, 0.3793], ["Ga", 0.6667, 0.8333, 0.3793], ["Ga", 0.5, 0.0, 0.3793], ["Ga", 0.6667, 0.3333, 0.3793], ["Ga", 0.8333, 0.6667, 0.3793], ["Ga", 0.8333, 0.1667, 0.3793], ["N", 0.1667, 0.6667, 0.3655], ["N", 0.3333, 1.0, 0.3655], ["N", 0.1667, 0.1667, 0.3655], ["N", 0.3333, 0.5, 0.3655], ["N", 0.5, 0.8333, 0.3655], ["N", 0.5, 0.3333, 0.3655], ["N", 0.6667, 0.6667, 0.3655], ["N", 0.8333, 1.0, 0.3655], ["N", 0.6667, 0.1667, 0.3655], ["N", 0.8333, 0.5, 0.3655], ["N", 0.0, 0.8333, 0.3655], ["N", 1.0, 0.3333, 0.3655], ["H", 0.3333, 1.0, 0.3436], ["H", 0.1667, 0.1667, 0.3436], ["H", 0.3333, 0.5, 0.3436], ["H", 0.5, 0.8333, 0.3436], ["H", 0.6667, 0.6667, 0.3436], ["H", 0.6667, 0.1667, 0.3436], ["H", 0.8333, 0.5, 0.3436], ["H", 0.0, 0.8333, 0.3436], ["H", 1.0, 0.3333, 0.3436], ["Ga", 0.0005, 0.5028, 0.001], ["Ga", 0.1645, 0.832, 0.0006], ["Ga", 0.9969, 0.9967, 0.0001], ["Ga", 0.1566, 0.327, 0.9976], ["Ga", 0.3289, 0.6655, 0.9989], ["Ga", 0.3336, 0.1701, 0.0033], ["Ga", 0.4969, 0.4974, 0.9984], ["Ga", 0.6621, 0.8311, 0.9992], ["Ga", 0.4974, 0.9986, 0.0006], ["Ga", 0.6639, 0.3325, 0.0014], ["Ga", 0.8298, 0.6662, 0.9998], ["Ga", 0.8267, 0.1641, 0.0005], ["N", 0.1669, 0.6671, 0.0145], ["N", 0.3323, 0.0008, 0.0142], ["N", 0.1598, 0.1644, 0.0141], ["N", 0.3269, 0.4944, 0.0116], ["N", 0.4975, 0.8314, 0.0136], ["N", 0.5006, 0.3373, 0.015], ["N", 0.6625, 0.6658, 0.0134], ["N", 0.8299, 0.998, 0.0128], ["N", 0.6626, 0.1652, 0.0143], ["N", 0.8327, 0.5018, 0.0138], ["N", 0.9966, 0.8313, 0.0136], ["N", 0.9947, 0.3306, 0.0136], ["Ga", 0.1673, 0.6668, 0.0559], ["Ga", 0.3335, 0.9998, 0.0559], ["Ga", 0.165, 0.1668, 0.0557], ["Ga", 0.3323, 0.4988, 0.0544], ["Ga", 0.4998, 0.8327, 0.0554], ["Ga", 0.5007, 0.335, 0.0562], ["Ga", 0.6659, 0.6664, 0.0552], ["Ga", 0.8327, 0.9994, 0.0553], ["Ga", 0.6661, 0.1665, 0.056], ["Ga", 0.8336, 0.5008, 0.0556], ["Ga", 0.9995, 0.8329, 0.0556], ["Ga", 0.9999, 0.3331, 0.0554], ["N", 0.0, 0.5, 0.0695], ["N", 0.1667, 0.8333, 0.0695], ["N", 0.0, 0.0, 0.0695], ["N", 0.1667, 0.3333, 0.0695], ["N", 0.3333, 0.6667, 0.0695], ["N", 0.3333, 0.1667, 0.0695], ["N", 0.5, 0.5, 0.0695], ["N", 0.6667, 0.8333, 0.0695], ["N", 0.5, 0.0, 0.0695], ["N", 0.6667, 0.3333, 0.0695], ["N", 0.8333, 0.6667, 0.0695], ["N", 0.8333, 0.1667, 0.0695], ["Ga", 0.0, 0.5, 0.1115], ["Ga", 0.1667, 0.8333, 0.1115], ["Ga", 0.0, 0.0, 0.1115], ["Ga", 0.1667, 0.3333, 0.1115], ["Ga", 0.3333, 0.6667, 0.1115], ["Ga", 0.3333, 0.1667, 0.1115], ["Ga", 0.5, 0.5, 0.1115], ["Ga", 0.6667, 0.8333, 0.1115], ["Ga", 0.5, 0.0, 0.1115], ["Ga", 0.6667, 0.3333, 0.1115], ["Ga", 0.8333, 0.6667, 0.1115], ["Ga", 0.8333, 0.1667, 0.1115], ["N", 0.1667, 0.6667, 0.1252], ["N", 0.3333, 1.0, 0.1252], ["N", 0.1667, 0.1667, 0.1252], ["N", 0.3333, 0.5, 0.1252], ["N", 0.5, 0.8333, 0.1252], ["N", 0.5, 0.3333, 0.1252], ["N", 0.6667, 0.6667, 0.1252], ["N", 0.8333, 1.0, 0.1252], ["N", 0.6667, 0.1667, 0.1252], ["N", 0.8333, 0.5, 0.1252], ["N", 0.0, 0.8333, 0.1252], ["N", 1.0, 0.3333, 0.1252], ["Ga", 0.1667, 0.6667, 0.1672], ["Ga", 0.3333, 1.0, 0.1672], ["Ga", 0.1667, 0.1667, 0.1672], ["Ga", 0.3333, 0.5, 0.1672], ["Ga", 0.5, 0.8333, 0.1672], ["Ga", 0.5, 0.3333, 0.1672], ["Ga", 0.6667, 0.6667, 0.1672], ["Ga", 0.8333, 1.0, 0.1672], ["Ga", 0.6667, 0.1667, 0.1672], ["Ga", 0.8333, 0.5, 0.1672], ["Ga", 0.0, 0.8333, 0.1672], ["Ga", 1.0, 0.3333, 0.1672], ["N", 0.0, 0.5, 0.181], ["N", 0.1667, 0.8333, 0.181], ["N", 0.0, 0.0, 0.181], ["N", 0.1667, 0.3333, 0.181], ["N", 0.3333, 0.6667, 0.181], ["N", 0.3333, 0.1667, 0.181], ["N", 0.5, 0.5, 0.181], ["N", 0.6667, 0.8333, 0.181], ["N", 0.5, 0.0, 0.181], ["N", 0.6667, 0.3333, 0.181], ["N", 0.8333, 0.6667, 0.181], ["N", 0.8333, 0.1667, 0.181], ["Ga", 0.0, 0.5, 0.223], ["Ga", 0.1667, 0.8333, 0.223], ["Ga", 0.0, 0.0, 0.223], ["Ga", 0.1667, 0.3333, 0.223], ["Ga", 0.3333, 0.6667, 0.223], ["Ga", 0.3333, 0.1667, 0.223], ["Ga", 0.5, 0.5, 0.223], ["Ga", 0.6667, 0.8333, 0.223], ["Ga", 0.5, 0.0, 0.223], ["Ga", 0.6667, 0.3333, 0.223], ["Ga", 0.8333, 0.6667, 0.223], ["Ga", 0.8333, 0.1667, 0.223], ["N", 0.1667, 0.6667, 0.2367], ["N", 0.3333, 1.0, 0.2367], ["N", 0.1667, 0.1667, 0.2367], ["N", 0.3333, 0.5, 0.2367], ["N", 0.5, 0.8333, 0.2367], ["N", 0.5, 0.3333, 0.2367], ["N", 0.6667, 0.6667, 0.2367], ["N", 0.8333, 1.0, 0.2367], ["N", 0.6667, 0.1667, 0.2367], ["N", 0.8333, 0.5, 0.2367], ["N", 0.0, 0.8333, 0.2367], ["N", 1.0, 0.3333, 0.2367], ["H", 0.3333, 1.0, 0.2586], ["H", 0.1667, 0.1667, 0.2586], ["H", 0.3333, 0.5, 0.2586], ["H", 0.5, 0.8333, 0.2586], ["H", 0.6667, 0.6667, 0.2586], ["H", 0.6667, 0.1667, 0.2586], ["H", 0.8333, 0.5, 0.2586], ["H", 0.0, 0.8333, 0.2586], ["H", 1.0, 0.3333, 0.2586], ["O", 0.6627, 0.6713, 0.9127], ["O", 0.6304, 0.9492, 0.7041], ["O", 0.1655, 0.4254, 0.8442], ["O", 0.2825, 0.085, 0.8574], ["O", 0.0086, 0.4948, 0.6428], ["Hf", 0.0904, 0.036, 0.8421], ["O", 0.6969, 0.4216, 0.7431], ["O", 0.2247, 0.7521, 0.9028], ["O", 0.2469, 0.2398, 0.8086], ["La", 0.7429, 0.0873, 0.8097], ["Hf", 0.6511, 0.0343, 0.9298], ["Hf", 0.3195, 0.9707, 0.6646], ["O", 0.2291, 0.6922, 0.8353], ["O", 0.5665, 0.2223, 0.8591], ["Hf", 0.8473, 0.6571, 0.8377], ["O", 0.7136, 0.0033, 0.8555], ["La", 0.4173, 0.1274, 0.8133], ["Hf", 0.1884, 0.1553, 0.7178], ["Hf", 0.503, 0.2589, 0.7466], ["O", 0.0136, 0.7194, 0.6953], ["O", 0.4493, 0.7372, 0.7614], ["La", 0.4267, 0.819, 0.8645], ["O", 0.0172, 0.5013, 0.9619], ["O", 0.332, 0.2076, 0.9655], ["O", 0.6534, 0.682, 0.7463], ["O", 0.0656, 0.1992, 0.7467], ["O", 0.6683, 0.5104, 0.6882], ["Hf", 0.9534, 0.3377, 0.939], ["O", 0.6636, 0.6679, 0.8399], ["La", 0.7947, 0.9163, 0.7319], ["O", 0.9857, 0.5766, 0.864], ["O", 0.9974, 0.6476, 0.8082], ["O", 0.2815, 0.2632, 0.9056], ["O", 0.2478, 0.5238, 0.7246], ["O", 0.5178, 0.8412, 0.9135], ["Hf", 0.6639, 0.6601, 0.6646], ["O", 0.8216, 0.0039, 0.9133], ["O", 0.999, 0.9867, 0.9592], ["O", 0.7829, 0.6547, 0.7943], ["O", 0.7163, 0.9033, 0.7831], ["O", 0.1532, 0.8478, 0.6422], ["O", 0.687, 0.3286, 0.6439], ["Hf", 0.6782, 0.4883, 0.9375], ["O", 0.4718, 0.152, 0.708], ["La", 0.4378, 0.9269, 0.7342], ["Hf", 0.4864, 0.6671, 0.9354], ["Hf", 0.778, 0.4638, 0.7845], ["O", 0.3653, 0.6885, 0.641], ["O", 0.8446, 0.7119, 0.6423], ["O", 0.8125, 0.7736, 0.696], ["O", 0.8813, 0.2948, 0.8507], ["O", 0.9617, 0.7992, 0.9098], ["Hf", 0.037, 0.4958, 0.8271], ["O", 0.5173, 0.5041, 0.6404], ["O", 0.7825, 0.4422, 0.8292], ["O", 0.5339, 0.107, 0.7655], ["La", 0.2292, 0.522, 0.6732], ["Hf", 0.4432, 0.5639, 0.7359], ["O", 0.7531, 0.5525, 0.8744], ["O", 0.5678, 0.3326, 0.79], ["O", 0.3491, 0.8316, 0.6879], ["O", 0.4419, 0.5039, 0.7784], ["Hf", 0.3341, 0.7396, 0.797], ["O", 0.4515, 0.6674, 0.8192], ["O", 0.3565, 0.1407, 0.6402], ["O", 0.9693, 0.0768, 0.8121], ["Hf", 0.314, 0.4453, 0.8139], ["La", 0.4708, 0.318, 0.6736], ["Hf", 0.3236, 0.8961, 0.9338], ["Hf", 0.8734, 0.1409, 0.8782], ["O", 0.5561, 0.3778, 0.9027], ["O", 0.8145, 0.6713, 0.9597], ["O", 0.5189, 0.5192, 0.9583], ["O", 0.4663, 0.9318, 0.8176], ["O", 0.1611, 0.3391, 0.6382], ["O", 0.4993, 0.6583, 0.6907], ["O", 0.2418, 0.8156, 0.7691], ["Hf", 0.1818, 0.149, 0.9405], ["O", 0.6606, 0.3456, 0.9625], ["O", 0.7734, 0.2149, 0.9047], ["O", 0.663, 0.828, 0.6426], ["O", 0.8546, 0.4734, 0.9165], ["O", 0.1785, 0.8324, 0.9622], ["O", 0.0623, 0.1602, 0.87], ["Hf", 0.6198, 0.6986, 0.7914], ["O", 0.9923, 0.0382, 0.6969], ["O", 0.1088, 0.2874, 0.9578], ["O", 0.9703, 0.8457, 0.8526], ["O", 0.0576, 0.357, 0.9028], ["Hf", 0.4101, 0.1725, 0.8912], ["O", 0.4965, 0.9853, 0.6429], ["Hf", 0.5703, 0.5527, 0.8751], ["O", 0.8934, 0.3615, 0.7876], ["Hf", 0.2242, 0.3772, 0.8816], ["O", 0.1861, 0.517, 0.7926], ["O", 0.2268, 0.2774, 0.6844], ["O", 0.8721, 0.4376, 0.703], ["Hf", 0.8387, 0.8416, 0.9331], ["O", 0.3483, 0.677, 0.9598], ["O", 0.4104, 0.367, 0.7251], ["Hf", 0.8352, 0.589, 0.7151], ["Hf", 0.0153, 0.6605, 0.9024], ["O", 0.5016, 0.9933, 0.9608], ["O", 0.9459, 0.6083, 0.753], ["O", 0.3964, 0.5666, 0.896], ["Hf", 0.0279, 0.1791, 0.6635], ["O", 0.6656, 0.8335, 0.9585], ["O", 0.9955, 0.3085, 0.6896], ["O", 0.9988, 0.9175, 0.7557], ["O", 0.8047, 0.1658, 0.9604], ["Hf", 0.0552, 0.7892, 0.7762], ["Hf", 0.9983, 0.862, 0.673], ["Hf", 0.7584, 0.3656, 0.8717], ["O", 0.8568, 0.1804, 0.6428], ["Hf", 0.8566, 0.3494, 0.6648], ["O", 0.1451, 0.9644, 0.8044], ["Hf", 0.524, 0.8478, 0.6686], ["Hf", 0.1022, 0.1024, 0.7801], ["O", 0.4903, 0.0504, 0.906], ["La", 0.0254, 0.4105, 0.7419], ["O", 0.1996, 0.004, 0.6923], ["O", 0.3971, 0.4156, 0.8526], ["O", 0.2591, 0.0309, 0.9202], ["O", 0.011, 0.0114, 0.6409], ["O", 0.2824, 0.137, 0.7555]]}, "definitions": "The barrier for holes is the channel's valence edge less the insulator's, and that for electrons is the insulator's conduction edge less the channel's. By our own rule, the glass's valence edge passes over one filled level for every 20 anions, which in oxides usually puts it 0.2 to 0.7 eV under the highest, and with nitrogen can put it further. Its conduction edge passes over up to as many empty levels that are spread over fewer than ten atoms.", "run_times": ["r²SCAN and HSE06 on the channel's crystal (4 atoms): 11 s on 16 vCPUs (Intel Xeon).", "melt, quench and vibrations of the glass with PET-MAD, 6 runs (87 atoms): 775 to 842 s each on 4 vCPUs (Intel Xeon).", "r²SCAN relaxation of the glass in the DFT code, 6 runs (87 atoms): 113 to 552 s each on 16 vCPUs (AMD EPYC, Intel Xeon).", "levels of the glass in the DFT code, once with HSE06 and twice with dielectric-dependent PBE0, 6 runs (87 atoms): 281 to 565 s each on 16 vCPUs (AMD EPYC).", "melt and quench of the insulator on the channel with PET-MAD, 10 runs (293 atoms): 813 to 1,729 s each on 16 vCPUs (AMD EPYC, Intel Xeon).", "r²SCAN relaxation of the stack in the DFT code, 10 runs (383 atoms): 530 to 1,262 s each on 16 vCPUs (AMD EPYC, Intel Xeon)."]}